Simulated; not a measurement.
{"formula": "MnNi2Pt", "space_group": "I-4m2", "property": "magnetocrystalline anisotropy and orbital moments", "method": {"name": "r²SCAN with spin–orbit coupling, in the projected form, by second variation, summed by tetrahedra", "program": "dft", "known_error": "On 20 ferromagnetic metals in our tests, given their measured structures and orders, it had the measured easy direction for 16 and the anisotropy constant within a factor of two for 10, but another order can reverse its sign. r²SCAN has no unique form for spins that can tilt. On 60 random magnets with small cells, in the DFT code but with smearing, older PAW data and coarser k-meshes, the spin–orbit part in its multicollinear form, which we trust less, differed from the projected form's by a median of 21%, and had the other sign for 6. In the projected form, second variation came within 10% of self-consistent runs for 56 of the 58 of those that had both."}, "notes": ["With so heavy an element, second variation can be a third off a self-consistent result.", "The anisotropy is for 0 K, and includes the dipolar energy. We haven't tested the orbital moments against measurements.", "The remaining notes are on the crystal's structure and ground state.", "r²SCAN can give a metal moments that are too large, or that the real one lacks, and can choose the wrong order."], "structure": {"cell": {"a": 3.678, "c": 7.413}, "sites": [["Mn", "2a", 0, 0, 0], ["Ni", "2b", 0, 0, 0.5], ["Ni", "2c", 0, 0.5, 0.25], ["Pt", "2d", 0, 0.5, 0.75]], "relaxed_in": "r²SCAN", "starting_structure": "a calculated one from the Alexandria database"}, "values": {"anisotropy_constant_MJ_per_m3": 0.17, "anisotropy_energy_meV_per_magnetic_atom": 0.026, "easy_axis": "c", "direction_is_clear_of_the_k_point_error": false, "orbital_moments_μB": {"spins along c": {"Mn": 0.03, "Ni1": 0.012}, "spins along [110]": {"Mn": 0.034, "Ni1": 0.016}}}, "ground_state": {"method": "r²SCAN", "program": "dft", "energy_above_hull_meV_per_atom": 84, "magnetic_order": "antiferromagnetic"}, "notes_on_the_results": {"notes": ["In the calculated order, spins are parallel out to 3.68 Å, and opposed in all of the Mn–Ni1 pairs at 3.71 Å and in all of the Mn–Mn pairs at 4.53 Å. An element's sites are numbered as they come in the structure. The real crystal's pattern can be another.", "Spin–orbit coupling is added to the collinear state by second variation. In r²SCAN the spin moments within atomic spheres are Mn ±3.73, Ni1 ±0.82 μB. The magnetic atoms are taken to be those of Mn and Ni1.", "The easy axis comes out as c. Spins at right angles to it, along [110], cost 0.0263 meV per magnetic atom more, so K = 0.168 MJ/m³, to within about 0.137 from the k-points and how they are summed. K is too near its error, so which direction is easier isn't settled.", "In meV per magnetic atom, the energy along [110] less that along c is made of +0.073 from spin–orbit coupling in second variation with smearing, +0.043 from removing the smearing and −0.089 from the dipolar fields between the atoms (without a sample's shape). Half the change in each element's spin–orbit energy is Mn −0.088, Ni +0.088, Pt −0.028. That splits what two elements cause together equally between them, and would add up to the first part if second order were exact. Here the shares add up to −0.027, which is far from it, so they are at best a rough guide to which element causes the anisotropy.", "Orbital moments are means over a site's atoms, projected on orthogonalised (Löwdin) atomic orbitals, in second variation, and positive where parallel to the atom's spin.", "The dipolar part is summed over the spin density of the run without spin–orbit coupling. It leaves out each atom's field on itself, taking an atom to be all the points that lie nearest to it.", "In its projected form, r²SCAN sees the spin density only along the direction that is being tested, so a tilt of the spins away from that direction has no exchange field.", "By the DFT code's own check, second variation's spin–orbit part may be off even in sign, through terms of higher order in the coupling or too coarse a k-mesh.", "By the DFT code's own check, the state without spin–orbit coupling may be unstable. No lower one was sought, and it could have another anisotropy.", "The finest k-mesh has 11,664 points. The directions' energies are summed on it by tetrahedra, which have no smearing but converge more slowly with the k-mesh. The density, the spin and orbital moments and the elements' shares have a Gaussian smearing of 0.1 eV. The PAW data and the cutoff, of 627 eV, are the defaults of the DFT code.", "The remaining notes are on the crystal's structure and ground state.", "Another structure of this formula, one from OQMD in space group P4/mmm, lies 62 meV per atom below the crystal."]}, "run_times": {"this_property": ["r²SCAN single point (8 atoms, 432 k-points, spin-polarised): 78 s on 4 vCPUs (Intel Xeon).", "NumPy and SciPy, dipolar sum over the spin density: 5 s on 4 vCPUs (Intel Xeon).", "r²SCAN single point with force-theorem magnetic anisotropy, continued from the converged state, 2 runs (8 atoms, 432 k-points, spin-polarised): 9.5 min (3,456-point k-mesh for the non-self-consistent bands) and 15 min (11,664-point k-mesh for the non-self-consistent bands) on 4 vCPUs (Intel Xeon).", "Together these used 1.7 vCPU-hours."]}}